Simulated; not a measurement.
{"formula": "TlBa2LaO5", "space_group": "Cmc2_1", "property": "orbital make-up of the electronic states", "method": {"name": "r²SCAN, with Löwdin's projections of the states", "program": "our DFT code", "known_error": "In our tests on 61 crystals, our DFT code and VASP agreed within 0.05 eV on a centre and 1 point on a share nine times in ten, but another choice of orbitals often changes a share by 10 to 60% of itself, and typically moves a centre by 0.1 eV, or by 0.3 for an early metal's d and 0.7 for a metal's p."}, "notes": ["Our DFT code projects the states on free atoms' orbitals, made orthogonal by Löwdin's method, and our own script averages over energy, so counts and shares are approximate.", "A shell's centre is the mean energy of the middle 80% of its filled states, over all its element's atoms, and its marks are the means around their 10% and 90% points. Its count includes its share of the bonds, so a formally empty shell has one too.", "What a shell has below the lowest energy that is counted, as in the 2s bands of N, O and F, is left out, so its count can be short.", "Energies are from the valence-band top, and states are counted down to −12 eV, or −17 for Tl 6s and Ba 5p. A shell may have gaps between its marks, so its centre is a mean and needn't be a level. Weight in a distant band can pull a mark far out, and the centre too.", "The shares of the highest filled and the lowest empty state are means over any states that are degenerate with them. Those within 0.3 eV can differ, since a flatter band nearby can outweigh that state.", "The rest of the states lies in shells that aren't named, such as most elements' outer s, or in no orbital, as between the atoms. Most metals' empty p shells aren't projected on, so their neighbours' counts and shares take in part of that weight.", "The empty d shell of Ba is projected on for the shares, and not for the counts.", "The d shells of Ba and La are wide enough to take in part of the neighbours' states, so their weight in the filled states can be too high.", "The f shell of La is empty in the free atom, so its count is mixed in from other states, and its weight in the filled states depends much on the projection.", "These states are calculated without spin–orbit coupling, which would split Ba 5p and Tl 6p.", "The remaining notes are on the crystal's structure and ground state.", "The gap in r²SCAN is typically 20 to 30% too narrow, by our tests."], "values": {"filled_shells": {"Tl 6s": {"electrons_per_atom": 0.9, "centre_eV": -5.19, "lower_mark_eV": -5.7, "upper_mark_eV": -4.6}, "Tl 6p": {"electrons_per_atom": 0.8, "centre_eV": -2.46, "lower_mark_eV": -6.6, "upper_mark_eV": -1.3}, "Ba 5p": {"electrons_per_atom": 5.9, "centre_eV": -10.71, "lower_mark_eV": -11.1, "upper_mark_eV": -9.8}, "La 5d": {"electrons_per_atom": 1.3, "centre_eV": -1.61, "lower_mark_eV": -5.1, "upper_mark_eV": -0.6}, "La 4f": {"electrons_per_atom": 0.3, "centre_eV": -0.73, "lower_mark_eV": -2.2, "upper_mark_eV": -0.2}, "O 2p": {"electrons_per_atom": 5.0, "centre_eV": -1.21, "lower_mark_eV": -3.2, "upper_mark_eV": -0.3}}, "shares_within_0.3_eV_of_the_valence_band_top_percent": {"O 2p": 87, "Ba 5d": 3, "La 4f": 2, "La 5d": 1, "the rest": 6}, "shares_within_0.3_eV_of_the_conduction_band_bottom_percent": {"O 2p": 36, "Tl 6s": 29, "Ba 5d": 3, "Tl 6p": 3, "La 5d": 3, "the rest": 26}, "shares_of_the_highest_filled_state_percent": {"O 2p": 88, "La 4f": 2, "Ba 5d": 2, "La 5d": 1, "the rest": 7}, "shares_of_the_lowest_empty_state_percent": {"O 2p": 33, "Tl 6s": 28, "Ba 5d": 4, "La 5d": 3, "Tl 6p": 3, "the rest": 30}}, "structure": {"cell": {"a": 3.709, "b": 15.214, "c": 11.455}, "sites": [["Tl", "4a", 0, 0.0184, 0], ["Ba", "4a", 0, 0.3653, 0.1784], ["Ba", "4a", 0, 0.3892, 0.7684], ["La", "4a", 0, 0.2826, 0.4604], ["O", "4a", 0, 0.0058, 0.6836], ["O", "4a", 0, 0.1278, 0.4639], ["O", "4a", 0, 0.1868, 0.0908], ["O", "4a", 0, 0.2181, 0.8212], ["O", "4a", 0, 0.4465, 0.4093]], "relaxed_in": "r²SCAN", "starting_structure": "a calculated one from the Alexandria database"}, "ground_state": {"method": "r²SCAN", "program": "our DFT code", "energy_above_hull_meV_per_atom": 22, "magnetic_order": "none"}, "notes_on_the_results": {"notes": ["The highest energy at which Ba 5p holds most of the states is −10.35 eV, with no empty range between that and the next filled states."]}, "run_times": {"this_property": ["Our DFT code, r²SCAN single point with density of states, 2 runs (18 atoms, 147 k-points, 1,125-point k-mesh for the density of states): 2.1 min each on 16 vCPUs (Intel Xeon).", "Of these, the runs added for the analysis of the shells (methods run: r²SCAN) used 34 vCPU-minutes.", "Of these, the runs added for the analysis of the band edges (methods run: r²SCAN) used 34 vCPU-minutes.", "A calculation may also rest on runs that weren't added for it."]}}